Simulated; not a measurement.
{"formula": "YZnInSe3", "space_group": "Cmcm", "property": "Seebeck coefficient against doping and temperature", "of": {"carriers": "electrons"}, "method": {"name": "Boltzmann equation at a constant relaxation time, on HSE06's bands with spin–orbit coupling, as our own script fitted them to its levels and r²SCAN's", "program": "The DFT code and BoltzTraP2 26.3.1", "known_error": "In our only tests with gaps over 1 eV in r²SCAN, on three oxides and TiCoSb, whose gaps reach 2.2 eV, it fell short of all 14 measured coefficients, typically by a third."}, "notes": ["BoltzTraP2 interpolated the bands from 408 k-points that symmetry leaves distinct, and misses further points near the edges by about 1 meV.", "Each mass is that of one parabolic band with as many electrons and the same conductivity or Seebeck coefficient.", "The values without an axis are for grains of all orientations side by side.", "While one sign of carrier conducts, the coefficient depends on how the relaxation time changes with energy, and not on its length. The second set of values has scattering in proportion to the density of states, which in doped crystals missed measurements by more, nearly always falling short, and sometimes had the wrong sign.", "Doping only moves the Fermi level in the static crystal's bands, which is crude at 10²¹ per cm³. Phonon drag and polarons are left out, and whether the crystal can be so doped or so heated isn't calculated.", "The remaining notes are on the crystal's structure and ground state.", "The gap in r²SCAN+rVV10 is typically 20 to 30% too narrow, by our tests."], "caution": "Some of these results are doubtful; see the notes after them.", "values": {"net_doping_per_cm3": [1e+18, 1e+19, 1e+20, 1e+21], "seebeck_coefficient_microvolt_per_K": {"300 K": [-612, -416, -229, -84], "600 K": [-713, -515, -319, -138], "900 K": [-760, -561, -364, -173]}, "seebeck_coefficient_with_scattering_by_density_of_states_microvolt_per_K": {"300 K": [-528, -332, -152, -62], "600 K": [-648, -451, -259, -109], "900 K": [-712, -514, -318, -142]}, "seebeck_coefficient_by_axis_microvolt_per_K": {"a": {"300 K": [-630, -432, -244, -92], "600 K": [-727, -528, -332, -147], "900 K": [-769, -571, -373, -179]}, "b": {"300 K": [-606, -410, -223, -69], "600 K": [-697, -498, -302, -119], "900 K": [-741, -543, -345, -155]}, "c": {"300 K": [-578, -381, -196, -84], "600 K": [-696, -498, -305, -142], "900 K": [-758, -560, -363, -180]}}, "conductivity_over_relaxation_time_1e18_per_ohm_m_s": {"300 K": [0.045, 0.44, 4.3, 36], "600 K": [0.038, 0.38, 3.7, 34], "900 K": [0.034, 0.34, 3.4, 32]}, "conductivity_over_relaxation_time_by_axis_1e18_per_ohm_m_s": {"a": {"300 K": [0.065, 0.65, 6.5, 62], "600 K": [0.062, 0.62, 6.2, 60], "900 K": [0.059, 0.59, 5.9, 58]}, "b": {"300 K": [0.045, 0.45, 4.3, 32], "600 K": [0.035, 0.35, 3.4, 28], "900 K": [0.029, 0.29, 2.8, 25]}, "c": {"300 K": [0.024, 0.24, 2.1, 13], "600 K": [0.016, 0.16, 1.6, 13], "900 K": [0.014, 0.14, 1.4, 13]}}, "fermi_level_above_the_conduction_band_bottom_eV": {"300 K": [-0.12, -0.05, 0.01, 0.12], "600 K": [-0.3, -0.18, -0.05, 0.1], "900 K": [-0.5, -0.32, -0.14, 0.07]}, "conductivity_mass_in_electron_masses": {"300 K": [0.63, 0.63, 0.65, 0.79], "600 K": [0.74, 0.74, 0.76, 0.83], "900 K": [0.82, 0.83, 0.83, 0.89]}, "seebeck_mass_in_electron_masses": {"300 K": [2.5, 2.5, 2.7, 2.9], "600 K": [2.7, 2.7, 2.8, 2.7], "900 K": [2.6, 2.6, 2.6, 2.5]}, "highest_power_factor_over_relaxation_time_1e10_W_per_m_K2_s": {"300 K": 29, "600 K": 66, "900 K": 95}, "doping_at_that_power_factor_per_cm3": {"300 K": 4e+20, "600 K": 8e+20, "900 K": 1e+21}, "seebeck_coefficient_at_that_power_factor_microvolt_per_K": {"300 K": -132, "600 K": -158, "900 K": -173}, "gap_of_these_bands_eV": 2.14}, "structure": {"cell": {"a": 4.067, "b": 14.257, "c": 10.819}, "sites": [["Y", "4a", 0, 0, 0], ["Zn", "4c", 0, 0.4617, 0.25], ["In", "4c", 0, 0.7504, 0.25], ["Se", "4c", 0, 0.0675, 0.25], ["Se", "8f", 0, 0.3673, 0.0628]], "relaxed_in": "r²SCAN+rVV10", "starting_structure": "a calculated one from the Open Quantum Materials Database"}, "ground_state": {"method": "r²SCAN+rVV10", "program": "dft", "energy_above_hull_meV_per_atom": 60, "magnetic_order": "none"}, "notes_on_the_results": {"notes": ["The bands are r²SCAN's, corrected by a fit to HSE06's own levels at 48 k-points. Near the edges the fit misses a point that is left out of it by about 8 meV, on average.", "The bands have a gap of 2.14 eV, against a gap of 1.84 eV in r²SCAN with spin–orbit coupling.", "Within 0.3 eV of their bottom, the conduction bands have minima at the zone-boundary point k = (0.5, 0.5, 0.5) (2 valleys, shared by 2 bands), at the zone-boundary point k = (0, 1, 0) (one valley, 0.01 eV higher) and at a point near k = (0, 0.5, 0.31) (4 valleys, 0.28 eV higher). Here k is in the reciprocal axes of the conventional cell. Near the conduction band's bottom the fit misses one of HSE06's own levels by 34 meV, so a valley there may be only the fit's, and the electrons' masses and coefficients may be well off. Valleys with a barrier of under 15 meV between them count as one.", "The highest power factor is sought among the dopings of 10¹⁷ to 10²¹ per cm³ that give the coefficient the carriers' own sign, and leave the Fermi level within 0.5 eV of the gap. At 900 K it is still rising at one of those limits."]}, "run_times": {"this_property": ["r²SCAN single point, 2 runs (12 atoms): 10 s (48 k-points) and 18 s (144 k-points) on 4 vCPUs (AMD EPYC).", "r²SCAN single point with band energies, 3 runs (12 atoms, 48 k-points): from 9 s (bands at 8 k-points) to 21 s (bands at 52 k-points) on 4 vCPUs (AMD EPYC), summing to 43 s.", "r²SCAN+SOC single point with band energies, 8 runs (12 atoms, 48 k-points): from 22 s (bands at 6 k-points) to 74 s (bands at 86 k-points) on 16 vCPUs (Intel Xeon), summing to 6.7 min.", "Gaussian-process model of a hybrid's correction to the bands, 4 runs: 2 to 3 s each on 4 vCPUs (AMD EPYC), summing to 9 s.", "HSE06+SOC single point with band energies, 4 runs (12 atoms, 12 k-points, light settings): from 47 s (bands at 9 k-points) to 2.1 min (bands at 12 k-points) on 32 vCPUs, summing to 6.7 min.", "BoltzTraP2, band interpolation and Boltzmann transport (12 atoms, 11 bands, 408 irreducible k-points): 4 s on 4 vCPUs (AMD EPYC).", "BoltzTraP2, band interpolation and search for valleys (12 atoms, 11 bands, 408 irreducible k-points): 4 s on 4 vCPUs (AMD EPYC).", "Together these used 5.5 vCPU-hours."]}}